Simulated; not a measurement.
{"formula": "Sc2MgZn", "space_group": "P4/mmm", "property": "orbital make-up of the electronic states", "method": {"name": "r²SCAN, with Löwdin's projections of the states", "program": "our DFT code", "known_error": "In our tests on 61 crystals, our DFT code and VASP agreed within 0.05 eV on a centre and 1 point on a share nine times in ten, but another choice of orbitals often changes a share by 10 to 60% of itself, and typically moves a centre by 0.1 eV, or by 0.3 for an early metal's d and 0.7 for a metal's p."}, "notes": ["Our DFT code projects the states on free atoms' orbitals, made orthogonal by Löwdin's method, and our own script averages over energy, so counts and shares are approximate.", "A shell's centre is the mean energy of the middle 80% of its filled states, over all its element's atoms, and its marks are the means around their 10% and 90% points. Its count includes its share of the bonds, so a formally empty shell has one too.", "In our tests against measurement (in arXiv:1505.05245 and arXiv:2007.11150), r²SCAN put the d states of Zn and Cd 1.6 to 3.2 eV too high.", "Energies are from the Fermi level, and states are counted down to −17 eV. A shell may have gaps between its marks, so its centre is a mean and needn't be a level. Weight in a distant band can pull a mark far out, and the centre too.", "Densities of states are of both spins, and are converged to about 5%, except beside narrow peaks and in dips. Those at the Fermi level are averaged over about 0.1 eV, so beside a steep edge they take in its tail.", "The rest of the states lies in shells that aren't named, such as most elements' outer s, or in no orbital, as between the atoms. Most metals' empty p shells aren't projected on, so their neighbours' counts and shares take in part of that weight.", "The d shell of Sc is wide enough to take in part of the neighbours' states, so its weight in the filled states and at the Fermi level can be too high."], "caution": "The crystal's structure or ground state is in some doubt; see the notes after the results.", "values": {"filled_shells": {"Sc 3d": {"electrons_per_atom": 2.1, "centre_eV": -1.27, "lower_mark_eV": -3.7, "upper_mark_eV": -0.2}, "Zn 3d": {"electrons_per_atom": 9.9, "centre_eV": -7.23, "lower_mark_eV": -7.3, "upper_mark_eV": -7.1}}, "states_at_the_fermi_level_per_eV_per_atom": 0.99, "mean_states_per_eV_per_atom_in_ranges_from_the_fermi_level": {"−1.5 to 0 eV": 0.72, "−0.3 to 0 eV": 0.83, "0 to 0.3 eV": 0.87, "0 to 1.5 eV": 1.06}, "shares_at_the_fermi_level_percent": {"Sc 3d": 79, "Zn 3d": 1, "the rest": 20}, "states_at_the_fermi_level_per_eV_per_atom_of_its_element": {"Sc 3d": 1.56, "Zn 3d": 0.029}}, "structure": {"cell": {"a": 3.384, "c": 7.31}, "sites": [["Sc", "2g", 0, 0, 0.2805], ["Mg", "1c", 0.5, 0.5, 0], ["Zn", "1d", 0.5, 0.5, 0.5]], "relaxed_in": "r²SCAN", "starting_structure": "a calculated one from the Alexandria database"}, "ground_state": {"method": "r²SCAN", "program": "our DFT code", "energy_above_hull_meV_per_atom": 11, "magnetic_order": "none"}, "notes_on_the_results": {"notes": ["Within 1.5 eV of the Fermi level the density of states, per eV and atom and averaged over about 0.1 eV, is highest (1.76) at the upper end of that range. Within 1.5 eV of the Fermi level it is lowest (0.55) at the lower end of that range.", "The remaining notes are on the crystal's structure and ground state.", "Learned potentials relaxed some other structures of this formula and put them higher, and DFT didn't calculate them, so one may still be lower."]}, "run_times": {"this_property": ["Our DFT code, r²SCAN single point with density of states (4 atoms, 605 k-points, 3,249-point k-mesh for the density of states, spin-polarised): 40 s on 4 vCPUs (AMD EPYC).", "Our DFT code, r²SCAN single point with density of states (4 atoms, 2,048 k-points, 3,249-point k-mesh for the density of states, spin-polarised): 42 s on 16 vCPUs (AMD EPYC).", "Together these used 14 vCPU-minutes."]}}